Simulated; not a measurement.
{"series": "CH2CH(CH)O* → CH2CH(C)O* + H*, on the clean faces of conductors", "what_changes": "the face", "about": "These values are gathered from the members' own records, and the series may have further members that aren't given here. A pair of members is compared in the methods that have both. The methods disagree on it if two put it in opposite orders, each by more than any stated margin, and it's otherwise too close to tell if one is within that margin. Signs are counted likewise. A percentage is null where the mean size is within the margin. Agreement between methods doesn't show that they're right.", "quantities": [{"quantity": "the reaction's energy, in eV", "methods_and_checks": ["Plane-wave PAW DFT. rev-vdW-DF2 made the structures and vibrations, from starts that learned potentials proposed, and r²SCAN+rVV10, optB88-vdW and RPBE are single points on those structures. optB88-vdW is close kin to rev-vdW-DF2, so their agreement shows little, and RPBE has no dispersion, so it binds large fragments too weakly. A star marks what is adsorbed. Each fragment is alone in its cell on a clean face, where a film that grows is crowded and rough. Energies are electronic, with no zero-point energy unless they say so. Against 9 binding energies of H, O and small molecules on Ru, Rh and Ir, derived from measurements, the mean absolute error was 0.33 eV (29% of the mean size) in rev-vdW-DF2, 0.49 (43%) in r²SCAN+rVV10, 0.33 (29%) in optB88-vdW and 0.29 (25%) in RPBE. In rev-vdW-DF2, all of them were too strong. RPBE's error is mostly that of NH₃ and two alkanes, which it binds too weakly or not at all. In rev-vdW-DF2, 7 differences between them of over 0.2 eV (0.61 on average) were 25% off, and 100% had the right sign. So rev-vdW-DF2 missed our pass mark (0.2 eV and 25%, with differences under 50% off and 85% right in sign). Trends between faces are barely tested. No measured case had a halogen, a precursor or a large ligand, or was on Mo or a compound."], "members": [{"member": "Mo(111)", "rev-vdW-DF2": -0.73, "r²SCAN+rVV10": -0.79, "optB88-vdW": -0.65, "RPBE": -0.61}, {"member": "Mo(321)", "rev-vdW-DF2": -0.68, "r²SCAN+rVV10": -0.8, "optB88-vdW": -0.65, "RPBE": -0.94}, {"member": "Rh(211)", "rev-vdW-DF2": -0.44, "r²SCAN+rVV10": -0.45, "optB88-vdW": -0.36, "RPBE": -0.62}], "agreement": {"margin": 0.05, "all methods but RPBE": {"on_each_member's_sign": {"agree": 3, "disagree": 0}, "on_each_pair's_order": {"agree": 2, "disagree": 0, "too_close_to_tell": 1}}, "all methods": {"on_each_member's_sign": {"agree": 3, "disagree": 0}, "on_each_pair's_order": {"agree": 1, "disagree": 0, "too_close_to_tell": 2}}, "r²SCAN+rVV10 against rev-vdW-DF2": {"on_each_member's_sign": {"agree": 3, "disagree": 0}, "on_each_pair's_order": {"agree": 2, "disagree": 0, "too_close_to_tell": 1}, "mean_difference": -0.0633, "mean_absolute_difference_as_percent_of_the_mean_size": 10.3, "mean_absolute_difference_in_changes_between_members_as_percent_of_their_mean_size": 37.9}, "optB88-vdW against rev-vdW-DF2": {"on_each_member's_sign": {"agree": 3, "disagree": 0}, "on_each_pair's_order": {"agree": 2, "disagree": 0, "too_close_to_tell": 1}, "mean_difference": 0.0633, "mean_absolute_difference_as_percent_of_the_mean_size": 10.3, "mean_absolute_difference_in_changes_between_members_as_percent_of_their_mean_size": 17.2}, "RPBE against rev-vdW-DF2": {"on_each_member's_sign": {"agree": 3, "disagree": 0}, "on_each_pair's_order": {"agree": 1, "disagree": 0, "too_close_to_tell": 2}, "mean_difference": -0.107, "mean_absolute_difference_as_percent_of_the_mean_size": 30.3, "mean_absolute_difference_in_changes_between_members_as_percent_of_their_mean_size": 131.0}}}, {"quantity": "the barrier, as the rise from the reactants to the highest of them, the top and the products, in eV", "methods_and_checks": ["Plane-wave PAW DFT. rev-vdW-DF2 made the structures and vibrations, from starts that learned potentials proposed, and r²SCAN+rVV10, optB88-vdW and RPBE are single points on those structures. optB88-vdW is close kin to rev-vdW-DF2, so their agreement shows little, and RPBE has no dispersion, so it binds large fragments too weakly. A star marks what is adsorbed. Each fragment is alone in its cell on a clean face, where a film that grows is crowded and rough. Energies are electronic, with no zero-point energy unless they say so. Against 15 barriers of small molecules on Ru, Rh, Ir and NiAl, derived from measurements (three are those of functionals that match molecular beams, one of them RPBE), the mean absolute error was 0.41 eV (46% of the mean size) in rev-vdW-DF2, 0.50 (55%) in r²SCAN+rVV10, 0.35 (39%) in optB88-vdW and 0.16 (18%) in RPBE. On average rev-vdW-DF2 put the 7 from the gas 0.56 eV (77%) too low, the 5 splittings on the surface 0.29 eV (31%) too low and the 3 recombinations 0.28 eV (22%) too high. In rev-vdW-DF2, 29 differences between them of over 0.2 eV (0.87 on average) were 58% off, and 86% had the right sign. So rev-vdW-DF2 missed our pass mark (0.2 eV and 25%, with differences under 50% off and 85% right in sign). RPBE met it. Trends between faces are barely tested. No measured case had a halogen, a precursor or a large ligand, or was on Mo or a silicide."], "members": [{"member": "Mo(111)", "rev-vdW-DF2": 0.24, "r²SCAN+rVV10": 0.29, "optB88-vdW": 0.34, "RPBE": 0.38}, {"member": "Mo(321)", "rev-vdW-DF2": 0.33, "r²SCAN+rVV10": 0.29, "optB88-vdW": 0.4, "RPBE": 0.14}, {"member": "Rh(211)", "rev-vdW-DF2": 0.5, "r²SCAN+rVV10": 0.52, "optB88-vdW": 0.58, "RPBE": 0.48}], "agreement": {"margin": 0.05, "all methods but RPBE": {"on_each_member's_sign": {"agree": 3, "disagree": 0}, "on_each_pair's_order": {"agree": 2, "disagree": 0, "too_close_to_tell": 1}}, "all methods": {"on_each_member's_sign": {"agree": 3, "disagree": 0}, "on_each_pair's_order": {"agree": 2, "disagree": 1}}, "r²SCAN+rVV10 against rev-vdW-DF2": {"on_each_member's_sign": {"agree": 3, "disagree": 0}, "on_each_pair's_order": {"agree": 2, "disagree": 0, "too_close_to_tell": 1}, "mean_difference": 0.01, "mean_absolute_difference_as_percent_of_the_mean_size": 10.3, "mean_absolute_difference_in_changes_between_members_as_percent_of_their_mean_size": 34.6}, "optB88-vdW against rev-vdW-DF2": {"on_each_member's_sign": {"agree": 3, "disagree": 0}, "on_each_pair's_order": {"agree": 3, "disagree": 0}, "mean_difference": 0.0833, "mean_absolute_difference_as_percent_of_the_mean_size": 23.4, "mean_absolute_difference_in_changes_between_members_as_percent_of_their_mean_size": 11.5}, "RPBE against rev-vdW-DF2": {"on_each_member's_sign": {"agree": 3, "disagree": 0}, "on_each_pair's_order": {"agree": 2, "disagree": 1}, "mean_difference": -0.0233, "mean_absolute_difference_as_percent_of_the_mean_size": 32.7, "mean_absolute_difference_in_changes_between_members_as_percent_of_their_mean_size": 126.9}}}]}